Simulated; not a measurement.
{"formula": "Ge(SeO3)2", "space_group": "Pa-3", "property": "electric field gradients and quadrupole couplings", "method": {"name": "r²SCAN", "program": "dft", "known_error": "In our tests on 74 crystals, 83 quadrupole couplings of various elements lay typically 10% from the measured ones, and within 25% four times in five, though small ones can be far off."}, "notes": ["The gradients are for atoms at rest. Vzz is the tensor's principal value of largest size. A coupling is the size of eQVzz/h, for the isotope's tabulated quadrupole moment Q (Stone, IAEA, INDC(NDS)-0833, 2021).", "The remaining notes are on the crystal's structure and ground state.", "The gap in r²SCAN is typically 20 to 30% too narrow, by our tests."], "caution": "The crystal's structure or ground state is in some doubt; see the notes after the results.", "values": {"sites": {"Ge": {"Vzz_1e21_V_per_m2": 0.4, "asymmetry": 0.0, "isotope": "73Ge", "quadrupole_coupling_size_MHz": 1.92, "highest_NQR_line_MHz": 0.319}, "Se": {"Vzz_1e21_V_per_m2": -34.0, "asymmetry": 0.0}, "O": {"Vzz_1e21_V_per_m2": 14.9, "asymmetry": 0.48, "Vzz_axis": "along ⟨111⟩ (towards a neighbouring Se)", "isotope": "17O", "quadrupole_coupling_size_MHz": 9.23, "highest_NQR_line_MHz": 2.66}}}, "structure": {"cell": {"a": 7.799}, "sites": [["Ge", "4a", 0, 0, 0], ["Se", "8c", 0.3297, 0.3297, 0.3297], ["O", "24d", 0.0279, 0.7384, 0.4699]], "relaxed_in": "r²SCAN", "starting_structure": "a calculated one from the Materials Project"}, "ground_state": {"method": "r²SCAN", "program": "dft", "energy_above_hull_meV_per_atom": 5, "magnetic_order": "none"}, "notes_on_the_results": {"notes": ["By Löwdin's projections, O's p orbital along the axis of Vzz holds 1.38 electrons, and the two across it 1.79 each on average. These counts move charge from anions to cations, so they compare only between sites with like neighbours, and to about 0.03 electron. In our tests such counts followed large changes of a gradient, but not always those of about 10%.", "The remaining notes are on the crystal's structure and ground state.", "The crystal lies 5 meV per atom above another structure of this formula, one from the Materials Project in space group P2_1/c."]}, "run_times": {"this_property": ["r²SCAN single point with electric field gradients (36 atoms, 5×5×5 k-mesh): 9 s on 16 vCPUs (AMD EPYC).", "r²SCAN single point (36 atoms, 5×5×5 k-mesh): 18 s on 16 vCPUs (AMD EPYC).", "Together these used 7.2 vCPU-minutes."]}}